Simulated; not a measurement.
{"formula": "Ni3RhPd", "space_group": "P-1", "property": "plasma frequency and Fermi velocity", "method": {"name": "r²SCAN", "program": "The DFT code and BoltzTraP2 26.3.1", "known_error": "In our tests on 28 metals, its plasma frequencies missed the measured ones by 13% in the median and were mostly too high, most of all in the magnets Fe and FeSn, at 1.7 and 2.6 times the measured."}, "notes": ["BoltzTraP2 interpolated the bands from 7106 irreducible k-points. The sums over the Fermi surface are at 300 K, without spin–orbit coupling. The plasma frequency is Drude's, unscreened. All electrons are taken to have one mean free path λ, which isn't calculated. Correlations that make electrons heavier are left out.", "These are the figures of the magnetic order that is given, and can change much with that order.", "The remaining notes are on the crystal's structure and ground state.", "r²SCAN can give a metal moments that are too large, or that the real one lacks, and can choose the wrong order."], "caution": "The crystal's structure or ground state is in some doubt; see the notes after the results.", "structure": {"cell": {"a": 4.471, "b": 4.471, "c": 6.821, "alpha": 72.06, "beta": 71.49, "gamma": 80.85}, "sites": [["Ni", "2i", 0.0464, 0.254, 0.1487], ["Ni", "2i", 0.1401, 0.7578, 0.448], ["Ni", "2i", 0.2408, 0.2501, 0.7543], ["Rh", "2i", 0.338, 0.7584, 0.0534], ["Pd", "2i", 0.4479, 0.2587, 0.3551]], "relaxed_in": "r²SCAN", "starting_structure": "a calculated one from the Alexandria database"}, "values": {"plasma_frequency_eV": 4.62, "rms_fermi_velocity_1e5_m_per_s": 3.09, "resistivity_times_mean_free_path_1e-16_ohm_m2": 9.05, "lowest_plasma_frequency_eV": 4.19, "highest_plasma_frequency_eV": 5.11, "resistivity_times_mean_free_path_along_best_axis_1e-16_ohm_m2": 8.25, "resistivity_times_mean_free_path_along_worst_axis_1e-16_ohm_m2": 10.1, "spin_polarisation_of_current_percent": 25}, "ground_state": {"method": "r²SCAN", "program": "dft", "energy_above_hull_meV_per_atom": 43, "magnetic_order": "ferromagnetic"}, "notes_on_the_results": {"notes": ["The plasma frequency is 5.11 eV at 12° from a, 4.51 at 13° from c and 4.19 at 11° from the normal to the ac plane, with a root mean square of 4.62.", "The resistivity times λ is 8.25 × 10⁻¹⁶ Ω m² at 6° from a, 8.98 at 7° from the normal to the ab plane and 10.1 at 8° from b, with a harmonic mean of 9.05.", "The mean plasma frequency is 3.65 eV for the majority spin and 2.83 eV for the minority spin, which add in squares. In these sums the two spins have 0.13 and 0.92 states per eV and atom, with root-mean-square velocities of 6.99 and 2.02 × 10⁵ m/s. With one relaxation time, the current's spin polarisation is 25%, in favour of the majority spin.", "The remaining notes are on the crystal's structure and ground state.", "The ground state leaves out spin–orbit coupling, which is strong on Rh, and can change or remove the moments, and with them the order and any gap."]}, "run_times": {"this_property": ["r²SCAN single point with band energies, 33 runs (10 atoms, 847 k-points, spin-polarised): from 42 s to 3.5 min (both of those: bands at 305 k-points) on 16 vCPUs, summing to 44 min.", "BoltzTraP2, band interpolation and Boltzmann transport, 3 runs (10 atoms): from 20 s (20 bands, 314 irreducible k-points) to 54 s (21 bands, 2,500 irreducible k-points) on 4 vCPUs (Intel Xeon), summing to 1.8 min.", "BoltzTraP2, band interpolation and Boltzmann transport (10 atoms, 21 bands, 7,106 irreducible k-points): 2.1 min on 32 vCPUs (AMD EPYC).", "Together these used 13 vCPU-hours."]}}